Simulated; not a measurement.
{"formula": "ZnInGeAs3", "space_group": "Cm", "property": "point defect", "of": {"defect": "Ce on In's site"}, "method": {"name": "HSE06 supercell at one k-point, with the atoms held where r²SCAN+rVV10 left them after a search in PBEsol, and corrected for its size", "program": "VASP 6.6.1, with our DFT code for the band gap and the permittivities, and pydefect 0.10.1 for the correction", "known_error": "Levels of a 4f shell weren't checked against measurement, but in r²SCAN Eu's lay 1.1 and 2.9 eV nearer the valence band, in two crystals, than an empirical model of spectra puts them; those tests had no host whose gap r²SCAN closes."}, "notes": ["Where Ce has a partly filled d or f shell, its levels are less sure, since its structures and spins come from semilocal functionals, and a hybrid too can misplace such a shell. Spin–orbit coupling is left out, though it is strong in the f shell of Ce.", "Only the nearest neighbours are listed, so longer bonds may be left out."], "caution": "Some of these results are doubtful; see the notes after them.", "values": {"host_band_gap_eV": 0.3, "stable_charges": [0], "transition_levels": []}, "structure": {"cell": {"a": 13.531, "b": 4.082, "c": 5.804, "beta": 115.29}, "sites": [["Zn", "2a", 0, 0, 0], ["In", "2a", 0.3321, 0, 0.3172], ["Ge", "2a", 0.662, 0, 0.6373], ["As", "2a", 0.1545, 0, 0.8793], ["As", "2a", 0.5065, 0, 0.229], ["As", "2a", 0.8328, 0, 0.5982]], "relaxed_in": "r²SCAN+rVV10", "starting_structure": "a calculated one from the Alexandria database"}, "ground_state": {"method": "r²SCAN+rVV10", "program": "our DFT code", "energy_above_hull_meV_per_atom": 26, "magnetic_order": "none"}, "notes_on_the_results": {"notes": ["Charges from +1 to −3 were calculated, in a supercell of 48 atoms whose images lie 10.0 Å apart. There, at one mean-value k-point, away from Γ, VASP relaxed 25 defect structures with PBEsol, and then, with r²SCAN+rVV10, the best at each charge that the defect held. A relaxation stops, often at its first step in the second functional, once it is predicted to gain under 4 meV more in the first or 8 meV in the second, and that gain is counted. One that runs out of steps may have up to 50 meV left. The size correction (after Kumagai and Oba) uses a static permittivity of 14.4 to 15.1 by axis, from our DFT code's perturbation theory with r²SCAN. That functional gives this crystal next to no gap, so the permittivity is a rough one, from a coarse k-mesh that avoids the points of high symmetry.", "VASP then ran HSE06 on three of the defect's structures and on the perfect cell, with the atoms held. Those are the states that were stable in r²SCAN or might become so, with any other spin that lay lowest in PBEsol but that neither of the two could hold, and the hybrid hasn't tested any other charge. The valence-band top is the perfect cell's highest level, moved by r²SCAN's step from its k-point to the true top, and the gap of 0.3 eV is HSE06's by our DFT code.", "The defect is neutral at every Fermi level, with no level found in the gap. No positive state was found to be stable in the gap. No negative state was found to be stable in the gap.", "Counting from the valence-band top, the study from r²SCAN+rVV10's energies, in the same gap, has no level in the gap.", "At a charge of 0, with one unpaired electron and 98% of the atoms' spin on one Ce, it has 4 As at 2.75 to 3.13 Å and 1 Zn at 3.29 Å, where In had 4 As at 2.61 to 2.65 Å, and lies 1.0 Å off the site.", "In r²SCAN+rVV10 the crystal's bands meet or nearly do, so its step to the valence-band top is rough.", "The remaining notes are on the crystal's structure and ground state.", "The ground state's bands, in r²SCAN+rVV10, touch or overlap only slightly, and that functional can close a real gap."]}, "run_times": {"this_property": ["Our DFT code, r²SCAN single point, 2 runs (6 atoms): 9 s (64 k-points) and 33 s (576 k-points) on 4 vCPUs.", "Our DFT code, r²SCAN single point with band energies, 2 runs (6 atoms, 320 k-points): 16 s (bands at 414 k-points) and 26 s (bands at 1,353 k-points) on 16 vCPUs (AMD EPYC).", "Our DFT code, r²SCAN single point with band energies, 2 runs (6 atoms): 9 s (135 k-points, bands at 4 k-points) and 12 s (320 k-points, bands at 15 k-points) on 4 vCPUs (AMD EPYC).", "Our DFT code, HSE06 single point with band energies, 4 runs (6 atoms, 135 k-points): from 96 s (bands at 4 k-points) to 2.7 min (bands at 6 k-points) on 16 vCPUs (AMD EPYC), summing to 9.1 min.", "Our DFT code, r²SCAN DFPT permittivity and Born charges with their ground state (6 atoms, 72 k-points): 81 s on 16 vCPUs (AMD EPYC).", "Our DFT code, r²SCAN DFPT Γ-point phonons with their ground state (6 atoms, 72 k-points): 6.0 min on 16 vCPUs (AMD EPYC).", "pydefect, finite-size charge corrections, 34 runs: 2 to 4 s each on 4 vCPUs, summing to 75 s.", "Its runs, timed or not, include those on the perfect crystal, and the semilocal search for the defect's structures."]}}